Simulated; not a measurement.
{"formula": "YHfZr2P4", "space_group": "P2/m", "property": "optical response and colour of a metal", "method": {"name": "r²SCAN", "program": "dft", "known_error": "In our tests on 21 metals, its reflectance near 633 nm missed the measured one by 4 percentage points in the median, but by 19 to 28 in copper, TiN and AuAl₂, and in an earlier test by 38 in VN."}, "notes": ["The spectrum is that of independent particles, without local fields or spin–orbit coupling. The free electrons' damping isn't calculated, but taken as 0.1 eV. The transitions between bands are smeared by 0.1 eV, and their lifetimes, which would smooth peaks and dips, are left out.", "A reflectance is a flat surface's at normal incidence, and the colour is that of its mirror reflection in daylight. They and ε are means over polarisations. The film is free-standing and has that mean ε, and the sunlight is AM1.5G. The sphere is far smaller than the wavelength, and a value for a range is a mean over photon energy. The dip is the lowest clear local minimum from 390 to 750 nm, and its place is only rough.", "The lowest plasmon is taken as the first energy at which ε₁ rises through zero with an ε₂ under 2, or under 5 if that zero is sharp. The strongest peak of energy loss can lie far higher. Over 8 eV ε₁ often grazes zero, so the plasmon can be many eV wide, and another zero could have counted. Its energy hasn't been tested against measurement."], "structure": {"cell": {"a": 6.565, "b": 3.783, "c": 6.567, "beta": 109.28}, "sites": [["Y", "1a", 0, 0, 0], ["Hf", "1e", 0.5, 0.5, 0], ["Zr", "1f", 0, 0.5, 0.5], ["Zr", "1g", 0.5, 0, 0.5], ["P", "2m", 0.2578, 0, 0.7488], ["P", "2n", 0.261, 0.5, 0.2575]], "relaxed_in": "r²SCAN", "starting_structure": "a calculated one from the Alexandria database"}, "values": {"unscreened_plasma_energy_of_free_electrons_eV": 5.11, "least_unscreened_plasma_energy_over_polarisations_eV": 4.92, "polarisation_of_plasmon_and_onset": "none, as they are those of the mean ε", "lowest_plasmon_eV": 18.42, "interband_onset_eV": null, "reflectance_percent": {"450 nm": 36, "550 nm": 33, "633 nm": 35, "650 nm": 36}, "permittivity_at_633_nm": {"ε1": 1.6, "ε2": 8.0}, "dip_in_reflectance": {"wavelength_nm": 560, "reflectance_percent": 33}, "interband_ε2": {"0.5 eV": 45, "0.75 eV": 17, "1 eV": 9.5, "1.25 eV": 7.1, "1.5 eV": 7.0, "2 eV": 7.8, "3 eV": 10, "5 eV": 9.9}, "colour_CIELAB": {"L*": 65, "a*": 2, "b*": -3, "C*": 4}, "sunlight_absorbed_by_an_opaque_piece_percent": 46, "daylight_through_a_10_nm_film_percent": 46, "width_of_hyperbolic_range_eV": 0.0, "absorption_of_a_small_sphere_in_water_um2_per_um3": {"400 to 700 nm": 18, "700 to 1350 nm": 12}, "mean_interband_ε2_from_800_to_2500_nm": 14}, "ground_state": {"method": "r²SCAN", "program": "dft", "energy_above_hull_meV_per_atom": 56, "magnetic_order": "none"}, "notes_on_the_results": {"notes": ["The free electrons' plasma energy is 5.11 eV (5.2 along b, 5.2 at 4° from a and 4.9 nearly perpendicular to the ab plane). The mean ε₁ first rises through zero at 1.80 eV, but with an ε₂ of 7.8 that is too damped to count as a plasmon. The lowest zero that is sharp, or has little loss, is the plasmon at 18.42 eV.", "Up to 8 eV, the mean ε₂ of the transitions between bands has a local peak of 11 at 3.7 eV. It is already over 1 at 0.3 eV, the lowest energy that is looked at, so no onset is given. A clear window, in which it stays under 1 just above the plasmon, is looked for only where the plasmon lies under 5 eV.", "At 633 nm, depending on the polarisation, the reflectance runs from 34 to 36%, a contrast of 2 points.", "Between 0.5 and 5 eV, a small sphere of it in water absorbs with its most prominent peak at 1.64 eV, where its cross-section for each volume is 22 μm² per μm³ and ε is −2.6 + 7.3i for the polarisation that absorbs most. By 5 eV that cross-section has risen further, to 44. The sphere's plasmon needs ε₁ near −3.5 and a small ε₂.", "From 5.52 eV to 5.63 eV, ε₁ is negative for one polarisation and positive for another. But to count as hyperbolic it has to be larger in size than ε₂ in both, and no such range is 0.05 eV wide. Within that stretch it comes nearest at 5.58 eV, where ε is −0.23 + 9.6i at 10° from a and 0.22 + 9.6i nearly perpendicular to the ab plane."]}, "run_times": {"this_property": ["r²SCAN single point with independent-particle optics (8 atoms, 384 k-points, 192-point k-mesh for the optics, 108 bands, k·p interpolation between the k-points): 1.9 min on 4 vCPUs (AMD EPYC)."]}}